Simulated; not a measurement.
{"formula": "Sc3Rh3Ge2As", "space_group": "P-62m", "property": "relaxed structure and formation energy", "method": {"name": "r²SCAN", "program": "dft", "known_error": "On alloys and other crystals with few anions or none in our tests, it missed measured formation enthalpies by 0.05 eV per atom and volumes by 1.5% on average. Its competing phases and elements may have used any of our builds. Put on one zero, their energies agreed within 0.13 meV per atom in nine of ten, but about one magnetic run in fifty ended in another state."}, "notes": ["A learned potential took the relaxation's first steps, and DFT finished it. No distortion of lower symmetry was looked for, except any that an order of spins or orbitals brings, so the crystal may be unstable against one.", "The hull is built from a list of measured and predicted phases of these elements, in the same method. Most of those were relaxed by a learned potential and then loosely by DFT, which in a few left the potential's cell as it was.", "In our tests the cohesive energies of 22 transition metals missed by 0.4 eV per atom on average, and a compound carries its elements' errors in proportion.", "The states at the Fermi level are averaged over about 0.1 eV.", "Our list of phases has no other structure of this formula, so none was compared."], "values": {"formation_energy_eV_per_atom": -1.07, "energy_above_hull_meV_per_atom": 64, "cohesive_energy_eV_per_atom": 5.41, "band_gap_eV": 0.0, "states_at_fermi_level_per_eV_per_atom": 0.39, "unenhanced_sommerfeld_coefficient_mJ_per_K2_per_mol_of_atoms": 0.92, "density_g_per_cm3": 7.46, "volume_Å3_per_atom": 16.43, "magnetic_order": "none", "dimensions_of_bonding": 3, "is_polar": false, "nearest_neighbours_Å": {"Rh–As": 2.53, "Rh–Ge": 2.55, "Sc–As": 2.78}, "neighbours": {"Sc": "1 As at 2.78 Å, 4 Ge at 2.78 Å, 6 Rh (2 at 2.96 and 4 at 3.10 Å) and 4 Sc at 3.43 Å", "Rh": "2 As at 2.53 Å, 2 Ge at 2.55 Å, 2 Rh at 2.80 Å and 6 Sc (2 at 2.96 and 4 at 3.10 Å)", "Ge": "3 Rh at 2.55 Å and 6 Sc at 2.78 Å", "As": "6 Rh at 2.53 Å and 3 Sc at 2.78 Å [AsRh₆Sc₃ tricapped trigonal prism]"}, "shortest_distances_of_other_pairs_Å": {"Ge–Ge": 3.82}, "lowest_mixture_of_other_formulas": [{"formula": "ScRhGe", "space_group": "P-62m", "share_of_atoms": 0.5, "formation_energy_eV_per_atom": -1.055, "structure_is_from": "the Materials Project"}, {"formula": "Sc3Rh3GeAs2", "space_group": "P-62m", "share_of_atoms": 0.5, "formation_energy_eV_per_atom": -1.214, "structure_is_from": "OQMD"}], "energy_above_that_mixture_meV_per_atom": 64}, "structure": {"cell": {"a": 6.618, "c": 3.897}, "sites": [["Sc", "3f", 0.4198, 0, 0], ["Rh", "3g", 0.7558, 0, 0.5], ["Ge", "2d", "1/3", "2/3", 0.5], ["As", "1a", 0, 0, 0]], "relaxed_in": "r²SCAN", "before_relaxation": {"source": "a calculated one from the Open Quantum Materials Database", "space_group": "P-62m", "cell": {"a": 6.672, "c": 3.905}, "sites": [["Sc", "3f", 0.4181, 0, 0], ["Rh", "3g", 0.7549, 0, 0.5], ["Ge", "2d", "1/3", "2/3", 0.5], ["As", "1a", 0, 0, 0]]}}, "notes_on_the_results": {"notes": ["The formation energy is relative to hcp Sc (ferromagnetic in r²SCAN, unlike the real metal; the moments lower that metal by about 40 meV per Sc atom), fcc Rh, diamond Ge and black As (not its usual form).", "No lower state came from starting with parallel spins."]}, "run_times": {"relaxation_and_ground_state": ["The learned potential PET-MAD, first guess at the structure, which DFT may not use (9 atoms): 8 s on 4 vCPUs (AMD EPYC).", "r²SCAN single point, 5 runs (9 atoms): from 7 s (243 k-points, light settings) to 20 s (832 k-points) on 4 vCPUs (AMD EPYC), summing to 74 s.", "r²SCAN relaxation (9 atoms, 360 k-points, 6 steps): 31 s on 4 vCPUs (AMD EPYC).", "r²SCAN single point with band energies (9 atoms, 360 k-points, bands at 144 k-points): 35 s on 4 vCPUs (AMD EPYC).", "Together these used 9.9 vCPU-minutes."]}}